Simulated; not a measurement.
{"formula": "Sm2CuO4", "space_group": "I4/mmm", "property": "orbital make-up of the electronic states", "method": {"name": "r²SCAN+U (U = 3 eV on Cu), with Löwdin's projections of the states", "program": "our DFT code", "known_error": "In our tests on eleven compounds of Cr to Ni, VASP's U, which acts on other orbitals than our DFT code's, gave the d states 1 to 9 points more of the valence edge, in one made the lowest empty state another band's, and moved the d states' centre up by up to 0.4 eV and the anion's p down by up to 0.6 in the five where those were compared, while another choice of orbitals often changes a share by 10 to 60% of itself."}, "notes": ["Our DFT code projects the states on free atoms' orbitals, made orthogonal by Löwdin's method, and our own script averages over energy, so counts and shares are approximate.", "A shell's centre is the mean energy of the middle 80% of its filled states, over all its element's atoms, and its marks are the means around their 10% and 90% points. Its count includes its share of the bonds, so a formally empty shell has one too.", "What a shell has below the lowest energy that is counted, as in the 2s bands of N, O and F, is left out, so its count can be short.", "Energies are from the valence-band top, and states are counted down to −12 eV. A shell may have gaps between its marks, so its centre is a mean and needn't be a level. Weight in a distant band can pull a mark far out, and the centre too.", "The U lowers the filled states of the shell that it acts on and raises the empty ones, so these figures depend on its size.", "The shares of the highest filled and the lowest empty state are means over any states that are degenerate with them. Those within 0.3 eV can differ, since a flatter band nearby can outweigh that state.", "The rest of the states lies in shells that aren't named, such as most elements' outer s, or in no orbital, as between the atoms. Most metals' empty p shells aren't projected on, so their neighbours' counts and shares take in part of that weight.", "The d shell of Sm is wide enough to take in part of the neighbours' states, so its weight in the filled states can be too high.", "The remaining notes are on the crystal's structure and ground state.", "Sm is calculated as trivalent, with its 4f electrons held in the core, so their moment and levels are left out. Its PAW file is pslibrary's, regenerated with an added f projector that was set by agreement with VASP.", "Sm's empty 4f level may really lie below the conduction band, and narrow the gap.", "In our tests on ten oxides and oxychlorides of divalent Cu, the gap in r²SCAN with a U missed measured ones by 0.4 eV on average, and was from 1.0 too narrow to 0.4 too wide.", "r²SCAN+U can choose the wrong magnetic order, or give one to a crystal that really has none."], "caution": "The crystal's structure or ground state is in some doubt; see the notes after the results.", "structure": {"cell": {"a": 3.914, "c": 11.982}, "sites": [["Sm", "4e", 0, 0, 0.3504], ["Cu", "2a", 0, 0, 0], ["O", "4c", 0, 0.5, 0], ["O", "4d", 0, 0.5, 0.25]], "relaxed_in": "r²SCAN+U (U = 3 eV on Cu)", "starting_structure": "a calculated one from the Materials Project"}, "values": {"filled_shells": {"Sm 5d": {"electrons_per_atom": 1.3, "centre_eV": -2.43, "lower_mark_eV": -4.2, "upper_mark_eV": -1.1}, "Cu 3d": {"electrons_per_atom": 9.2, "centre_eV": -3.88, "lower_mark_eV": -5.4, "upper_mark_eV": -1.7}, "O 2p": {"electrons_per_atom": 4.9, "centre_eV": -1.93, "lower_mark_eV": -4.5, "upper_mark_eV": -0.5}}, "shares_within_0.3_eV_of_the_valence_band_top_percent": {"O 2p": 86, "Cu 3d": 9, "Sm 5d": 1, "the rest": 3}, "shares_within_0.3_eV_of_the_conduction_band_bottom_percent": {"Cu 3d": 66, "O 2p": 17, "Sm 5d": 1, "the rest": 16}, "shares_of_the_highest_filled_state_percent": {"O 2p": 80, "Cu 3d": 17, "the rest": 3}, "shares_of_the_lowest_empty_state_percent": {"Cu 3d": 69, "O 2p": 12, "Sm 5d": 1, "the rest": 18}}, "ground_state": {"method": "r²SCAN+U", "program": "our DFT code", "energy_above_hull_meV_per_atom": 0, "magnetic_order_without_4f_moments": "antiferromagnetic"}, "notes_on_the_results": {"notes": ["The remaining notes are on the crystal's structure and ground state.", "The electrons with a U may settle in several states, and this is the lowest that a search found in this cell."]}, "run_times": {"this_property": ["Our DFT code, r²SCAN+U single point with density of states (14 atoms, 5×5×5 k-mesh, 1,210-point k-mesh for the density of states, spin-polarised): 52 s on 16 vCPUs (AMD EPYC)."]}}